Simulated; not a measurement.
{"formula": "Sc6Mn2Sb", "space_group": "Immm", "property": "Bader charges", "method": {"name": "r²SCAN, with Bader's analysis of the density", "program": "our DFT code", "known_error": "In our tests on over 100 crystals, our DFT code's and VASP's mean charges of an element differed by 0.01 e in the median, and by about 0.3 e at most, in perchlorates, where our DFT code's match a calculation with all the electrons."}, "notes": ["Sites are numbered by element in the order of the structure's list, and are given only where an element's atoms differ by 0.05 e or more.", "A Bader charge is not an oxidation state: in a salt it's usually smaller, and in an alloy it also counts how the atoms share the space.", "Our own script averages the atoms' charges, and gives any maximum of the density on a bond between two like atoms of a non-metal or metalloid to those atoms.", "Electrons between the atoms, as in an electride, count as an atom's unless the density has a maximum there.", "The values leave out spin–orbit coupling.", "The remaining notes are on the crystal's structure and ground state.", "r²SCAN can give a metal moments that are too large, or that the real one lacks, and can choose the wrong order."], "caution": "The crystal's structure or ground state is in some doubt; see the notes after the results.", "structure": {"cell": {"a": 8.931, "b": 9.295, "c": 9.427}, "sites": [["Sc", "8l", 0, 0.2136, 0.188], ["Sc", "8m", 0.2809, 0, 0.2426], ["Sc", "8n", 0.3109, 0.2774, 0], ["Mn", "4e", 0.1304, 0, 0], ["Mn", "4i", 0, 0, 0.3799], ["Sb", "2b", 0, 0.5, 0.5], ["Sb", "2d", 0.5, 0, 0.5]], "relaxed_in": "r²SCAN", "starting_structure": "a calculated one from the Alexandria database"}, "values": {"mean_charges_e": {"Sc": 1.09, "Mn": -2.16, "Sb": -2.23}, "charges_of_unlike_sites_e": {"Sc1": 1.11, "Sc2": 0.96, "Sc3": 1.21, "Mn1": -1.92, "Mn2": -2.41, "Sb1": -2.17, "Sb2": -2.28}, "mean_basin_volumes_Å3": {"Sc": 15.8, "Mn": 29.6, "Sb": 41.7}}, "ground_state": {"method": "r²SCAN", "program": "our DFT code", "energy_above_hull_meV_per_atom": 92, "magnetic_order": "antiferromagnetic"}, "notes_on_the_results": {"notes": ["The remaining notes are on the crystal's structure and ground state.", "In its magnetic order, a distortion shifts atoms by up to 0.04 Å, which is averaged out in the structure that is given."]}, "run_times": {"this_property": ["Our DFT code, r²SCAN single point with Bader charges (18 atoms, 256 k-points, spin-polarised): 7.4 min on 16 vCPUs (Intel Xeon)."]}}